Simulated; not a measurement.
{"formula": "Sc3Rh2Pd", "space_group": "P4/mmm", "property": "optical response and colour of a metal", "method": {"name": "r²SCAN", "program": "dft", "known_error": "In our tests on 21 metals, its reflectance near 633 nm missed the measured one by 4 percentage points in the median, but by 19 to 28 in copper, TiN and AuAl₂, and in an earlier test by 38 in VN."}, "notes": ["The spectrum is that of independent particles, without local fields or spin–orbit coupling. The free electrons' damping isn't calculated, but taken as 0.1 eV. The transitions between bands are smeared by 0.1 eV, and their lifetimes, which would smooth peaks and dips, are left out.", "A reflectance is a flat surface's at normal incidence, and the colour is that of its mirror reflection in daylight. They and ε are means over polarisations. The film is free-standing and has that mean ε, and the sunlight is AM1.5G. The sphere is far smaller than the wavelength, and a value for a range is a mean over photon energy. The dip is the lowest clear local minimum from 390 to 750 nm, and its place is only rough.", "The lowest plasmon is taken as the first energy at which ε₁ rises through zero with an ε₂ under 2, or under 5 if that zero is sharp. The strongest peak of energy loss can lie far higher. Over 8 eV ε₁ often grazes zero, so the plasmon can be many eV wide, and another zero could have counted. Its energy hasn't been tested against measurement."], "structure": {"cell": {"a": 3.197, "c": 9.973}, "sites": [["Sc", "1a", 0, 0, 0], ["Sc", "2g", 0, 0, 0.3269], ["Rh", "2h", 0.5, 0.5, 0.1655], ["Pd", "1d", 0.5, 0.5, 0.5]], "relaxed_in": "r²SCAN", "starting_structure": "a calculated one from the Alexandria database"}, "values": {"unscreened_plasma_energy_of_free_electrons_eV": 4.99, "least_unscreened_plasma_energy_over_polarisations_eV": 4.06, "polarisation_of_plasmon_and_onset": "along c", "lowest_plasmon_eV": 11.08, "interband_onset_eV": null, "reflectance_percent": {"450 nm": 28, "550 nm": 46, "633 nm": 54, "650 nm": 56}, "permittivity_at_633_nm": {"ε1": -4.5, "ε2": 9.6}, "dip_in_reflectance": {"wavelength_nm": 440, "reflectance_percent": 28}, "interband_ε2": {"0.5 eV": 103, "0.75 eV": 49, "1 eV": 21, "1.25 eV": 15, "1.5 eV": 13, "2 eV": 9.1, "3 eV": 6.3, "5 eV": 13}, "plasmonic_quality_−ε1/ε2_at_633_nm": 0.47, "colour_CIELAB": {"L*": 73, "a*": 4, "b*": 21, "C*": 21}, "sunlight_absorbed_by_an_opaque_piece_percent": 40, "daylight_through_a_10_nm_film_percent": 47, "width_of_hyperbolic_range_eV": 0.0, "absorption_of_a_small_sphere_in_water_um2_per_um3": {"400 to 700 nm": 25, "700 to 1350 nm": 6.3}, "mean_interband_ε2_from_800_to_2500_nm": 35}, "ground_state": {"method": "r²SCAN", "program": "dft", "energy_above_hull_meV_per_atom": 6, "magnetic_order": "none"}, "notes_on_the_results": {"notes": ["The free electrons' plasma energy is 4.99 eV (4.1 across c and 6.5 along c). The plasmon is given for light polarised along c, where the crystal conducts best. That polarisation's ε₁ first rises through zero at 2.48 eV, but with an ε₂ of 4.3 that is too damped to count as a plasmon. With such a loss a zero counts only if its width is under a fifth of its energy, and this one's width is 0.67 eV. The lowest zero that is sharp, or has little loss, is the plasmon at 11.08 eV.", "Up to 8 eV, the mean ε₂ of the transitions between bands has a local peak of 22 at 4.4 eV. For light polarised along c, the ε₂ of the transitions between bands is already over 1 at 0.3 eV, the lowest energy that is looked at, so no onset is given. A clear window, in which it stays under 1 just above the plasmon, is looked for only where the plasmon lies under 5 eV.", "At 633 nm, depending on the polarisation, it reflects 53% across c and 57% along c, a contrast of 5 points by the unrounded values.", "Between 0.5 and 5 eV, a small sphere of it in water absorbs with its most prominent peak at 2.32 eV, where its cross-section for each volume is 34 μm² per μm³ and ε is −2.2 + 5.0i for the polarisation that absorbs most. By 5 eV that cross-section has risen further, to 42. The sphere's plasmon needs ε₁ near −3.5 and a small ε₂.", "From 2.40 eV to 2.47 eV, ε₁ is negative for one polarisation and positive for another. But to count as hyperbolic it has to be larger in size than ε₂ in both, and no such range is 0.05 eV wide. Within that stretch it comes nearest at 2.45 eV, where ε is 0.53 + 7.8i across c and −0.40 + 4.4i along c."]}, "run_times": {"this_property": ["r²SCAN single point with independent-particle optics (6 atoms, 588 k-points, 147-point k-mesh for the optics, 105 bands, k·p interpolation between the k-points): 44 s on 4 vCPUs (AMD EPYC)."]}}